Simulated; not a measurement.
{"formula": "Li2TaO3", "space_group": "Fddd", "property": "electric field gradients and quadrupole couplings", "method": {"name": "r²SCAN", "program": "dft", "known_error": "In our tests on 74 crystals, 83 quadrupole couplings of various elements lay typically 10% from the measured ones, and within 25% four times in five, though small ones can be far off."}, "notes": ["The gradients are for atoms at rest. Vzz is the tensor's principal value of largest size. A coupling is the size of eQVzz/h, for the isotope's tabulated quadrupole moment Q (Stone, IAEA, INDC(NDS)-0833, 2021). A site's number counts its element's sites in the structure's order.", "Spin–orbit coupling is left out, which can move the gradients at and beside Ta. In our tests it moved some heavy elements' by next to nothing, and Bi's in Bi₂Se₃ by over half."], "values": {"sites": {"Li1": {"Vzz_1e21_V_per_m2": 0.129, "asymmetry": 0.25, "Vzz_axis": "along b", "isotope": "7Li", "quadrupole_coupling_size_MHz": 0.125, "highest_NQR_line_MHz": 0.063}, "Li2": {"Vzz_1e21_V_per_m2": -0.081, "asymmetry": 0.61, "Vzz_axis": "at 59° to its shortest bond (to O)", "isotope": "7Li", "quadrupole_coupling_size_MHz": 0.078, "highest_NQR_line_MHz": 0.041}, "Ta": {"Vzz_1e21_V_per_m2": -10.6, "asymmetry": 0.17, "isotope": "181Ta", "quadrupole_coupling_size_MHz": 809, "highest_NQR_line_MHz": 173}, "O1": {"Vzz_1e21_V_per_m2": -1.92, "asymmetry": 0.76, "isotope": "17O", "quadrupole_coupling_size_MHz": 1.19, "highest_NQR_line_MHz": 0.327}, "O2": {"Vzz_1e21_V_per_m2": 2.19, "asymmetry": 0.6, "isotope": "17O", "quadrupole_coupling_size_MHz": 1.36, "highest_NQR_line_MHz": 0.383}}}, "structure": {"origin_choice": 2, "cell": {"a": 6.141, "b": 8.515, "c": 17.503}, "sites": [["Li", "16g", 0.125, 0.125, 0.0472], ["Li", "16g", 0.125, 0.125, 0.3699], ["Ta", "16g", 0.125, 0.125, 0.5498], ["O", "16e", 0.3645, 0.125, 0.125], ["O", "32h", 0.1239, 0.3551, 0.7125]], "relaxed_in": "r²SCAN", "starting_structure": "a calculated one from the Alexandria database"}, "ground_state": {"method": "r²SCAN", "program": "dft", "energy_above_hull_meV_per_atom": 103, "magnetic_order": "none"}, "notes_on_the_results": {"notes": ["The remaining notes are on the crystal's structure and ground state.", "At its size, the gap in r²SCAN is typically 20 to 40% too narrow, by our tests, and can be under half the real one."]}, "run_times": {"this_property": ["r²SCAN single point with electric field gradients (24 atoms, 189 k-points): 6 s on 16 vCPUs (AMD EPYC)."]}}